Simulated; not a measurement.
{"formula": "Rb2U3TcO12", "space_group": "R-3m", "property": "relaxed structure and formation energy", "method": {"name": "r²SCAN", "program": "dft", "known_error": "On compounds of Pa to Cm in our tests, with or without rVV10, it missed over 50 measured formation enthalpies by 0.07 to 0.08 eV per atom and 147 volumes by 2.2% on average. Its competing phases and elements may have used any of our builds. Put on one zero, their energies agreed within 0.13 meV per atom in nine of ten, but about one magnetic run in fifty ended in another state."}, "notes": ["A learned potential took the relaxation's first steps, and DFT finished it. No distortion of lower symmetry was looked for, except any that an order of spins or orbitals brings, so the crystal may be unstable against one.", "The values with spin–orbit coupling rest on a further run, with no atom moved and the spins started along c. All the others leave it out. With Pa to Cm we haven't tested the coupling's effect on the formation energy against measurement, and it can differ much between functionals and between programs.", "The hull is built from a list of measured and predicted phases of these elements, in the same method. Most of those were relaxed by a learned potential and then loosely by DFT, which in a few left the potential's cell as it was.", "In our tests the cohesive energies of 22 transition metals missed by 0.4 eV per atom on average, and a compound carries its elements' errors in proportion.", "In our tests the cohesive energies of Th to Cm missed by up to 1 eV per atom.", "The density takes Tc's mass number as 98.", "A label such as O1 counts that element's sites, in the structure's order.", "The formation energy is relative to bcc Rb, α-U, hcp Tc and O₂ molecules.", "Our list of phases has no other structure of this formula, so none was compared.", "With spin–orbit coupling a gap in r²SCAN is usually too narrow, so it needn't be nearer the real one than the gap without.", "r²SCAN can choose the wrong magnetic order, or give one to a crystal that really has none."], "caution": "Some of these results are doubtful; see the notes after them.", "values": {"formation_energy_eV_per_atom": -2.838, "energy_above_hull_meV_per_atom": 43, "cohesive_energy_eV_per_atom": 6.07, "band_gap_eV": 0.9, "gap_is_direct": true, "least_direct_gap_eV": 0.9, "density_g_per_cm3": 6.05, "volume_Å3_per_atom": 17.92, "magnetic_order": "ferromagnetic", "kind_of_order_is_decided_in_this_method": false, "net_moment_μB_per_formula_unit": 3.0, "formation_energy_with_spin_orbit_eV_per_atom": -2.882, "band_gap_with_spin_orbit_eV": 0.7, "dimensions_of_bonding": 3, "is_polar": false, "nearest_neighbours_Å": {"Tc–O": 1.98, "U–O": 2.0, "Rb–O": 3.37}, "neighbours": {"Rb": "9 O (3 at 3.37, 3 at 3.38 and 3 at 3.58 Å) [9 more O at 4.01 to 4.03 Å]", "U": "6 O (2 at 2.00 and 4 at 2.12 Å) [UO₆ octahedron]", "Tc": "6 O at 1.98 Å [TcO₆ octahedron]", "O1": "1 Tc at 1.98 Å, 1 U at 2.00 Å and 1 Rb at 3.37 Å", "O2": "2 U at 2.12 Å (136° apart) and 2 Rb at 3.38 and 3.58 Å"}, "shortest_distances_of_other_pairs_Å": {"U–Tc": 3.77, "U–U": 3.93}, "lowest_mixture_of_other_formulas": [{"formula": "Rb2U2O7", "space_group": "Imma", "share_of_atoms": 0.506, "formation_energy_eV_per_atom": -3.064, "structure_is_by_analogy": true}, {"formula": "U13O34", "space_group": "Amm2", "share_of_atoms": 0.27, "formation_energy_eV_per_atom": -3.469, "structure_is_from": "the Materials Project"}, {"formula": "RbTcO4", "space_group": "I4_1/a", "share_of_atoms": 0.115, "formation_energy_eV_per_atom": -1.848, "structure_is_from": "the Materials Project"}, {"formula": "TcO2", "space_group": "P2_1/c", "share_of_atoms": 0.109, "formation_energy_eV_per_atom": -1.667, "structure_is_from": "the Materials Project"}], "energy_above_that_mixture_meV_per_atom": 43}, "structure": {"cell": {"a": 7.867, "c": 18.056}, "sites": [["Rb", "6c", 0, 0, 0.3677], ["U", "9d", 0.5, 0, 0.5], ["Tc", "3a", 0, 0, 0], ["O", "18h", 0.1206, 0.8794, 0.9388], ["O", "18h", 0.1275, 0.8725, 0.1947]], "relaxed_in": "r²SCAN", "before_relaxation": {"source": "a calculated one from the Alexandria database", "space_group": "R-3m", "cell": {"a": 7.914, "c": 18.287}, "sites": [["Rb", "6c", 0, 0, 0.3712], ["U", "9d", 0.5, 0, 0.5], ["Tc", "3a", 0, 0, 0], ["O", "18h", 0.1205, 0.8795, 0.9386], ["O", "18h", 0.1278, 0.8722, 0.1938]]}}, "notes_on_the_results": {"notes": ["Another state ties with parallel spins, which are shown by convention.", "Through its 6 O, U shares corners with 4 U (U–O–U 136°) and 2 Tc. Through its 6 O, Tc shares corners with 6 U. That count leaves out Rb.", "The Rb₂U₂O₇ in the mixture lies 12 meV per atom below a measured form, which is in space group P2_1/c (COD 1529012).", "Technetium and uranium have no stable isotopes, so this crystal is radioactive.", "The magnetic order is undecided, since the lowest states are too close to rank with confidence.", "The gap depends on the order: in r²SCAN and on the same k-points, another state, with opposed spins and no net moment, has a gap that is 0.06 eV wider.", "The band gap is direct, at Γ. Both edges of the gap belong to the majority spin.", "Without a U, the gap in r²SCAN of a compound with moments on an open d shell can be several times too narrow."]}, "run_times": {"relaxation_and_ground_state": ["The learned potential PET-OMat, first guess at the structure, which DFT may not use (18 atoms): 8 s on 4 vCPUs (Intel Xeon).", "r²SCAN single point, 4 runs (18 atoms): from 12 s (50 k-points, light settings) to 22 s (4×4×4 k-mesh, spin-polarised, light settings) on 4 vCPUs (Intel Xeon), summing to 75 s.", "r²SCAN single point, 7 runs (spin-polarised): from 16 s (18 atoms, 5×5×5 k-mesh) to 67 s (36 atoms, 64 k-points) on 16 vCPUs (Intel Xeon), summing to 4.1 min.", "r²SCAN relaxation (18 atoms, 4×4×4 k-mesh, spin-polarised, 6 steps): 90 s on 16 vCPUs (Intel Xeon).", "r²SCAN single point with band energies, 3 runs (18 atoms, spin-polarised): from 14 s (128 k-points, bands at 3 k-points) to 51 s (128 k-points, bands at 61 k-points) on 16 vCPUs (Intel Xeon), summing to 83 s.", "r²SCAN+SOC single point with band energies, 2 runs (18 atoms, 50 k-points): 17 s (bands at 13 k-points) and 37 s (with a search for the band edges over many further k-points) on 16 vCPUs.", "Together these used 2.2 vCPU-hours."]}}